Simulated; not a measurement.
{"formula": "Sc3Fe7Cu2", "space_group": "R-3m", "property": "magnetic ground state among collinear orders", "method": {"name": "r²SCAN", "program": "dft", "known_error": "On metals of V to Ni other than oxides and halides in our tests, it told rightly whether a magnet has a net moment or is an antiferromagnet in 82 of 96, made strong magnets' net moments 14% too large on average, and gave moments to 13 of 22 that have no magnetic order. Its competing phases and elements may have used any of our builds. Put on one zero, their energies agreed within 0.13 meV per atom in nine of ten, but about one magnetic run in fifty ended in another state."}, "notes": ["The moments are spins alone, and a site's is that within a sphere whose radius is about 0.4 of its atom's shortest bond.", "A label such as Sc1 counts that element's sites, in the structure's order.", "Moments that are too large can reverse the polarisation's sign, as they do in iron.", "r²SCAN puts the magnetic metals Cr, Fe and Co too low in energy beside many of their compounds, so one that has been made can seem unstable, most of all where that element is among its competing phases.", "In our tests r²SCAN made most magnetic metals' net moments too large, a few by over half. A weak moment can be several times too large, and even a large one may not be real."], "caution": "Some of these results are doubtful; see the notes after them.", "values": {"magnetic_order": "ferrimagnetic", "kind_of_order_is_decided_in_this_method": true, "net_moment_μB_per_formula_unit": 14.58, "magnetisation_T": 0.99, "site_moments_μB": {"Sc1": -0.42, "Sc2": -0.61, "Fe1": 2.48, "Fe2": 2.62, "Cu": 0.09}, "spin_polarisation_at_fermi_level_percent": -49, "list_of_orders": [{"order": "parallel spins on Fe1 and Fe2 with Sc2 opposed", "energy_meV_per_magnetic_atom": 0}, {"order": "spins opposed in none of the Fe1–Fe2 pairs at 2.46 Å, none of the Fe2–Fe2 pairs at 2.47 Å and all at 4.13 Å", "energy_meV_per_magnetic_atom": 9.3}, {"order": "spins opposed in none of the Fe1–Fe2 pairs at 2.46 Å, 1/3 of the Fe2–Fe2 pairs at 2.47 Å and 1/3 at 4.13 Å", "energy_meV_per_magnetic_atom": 104}]}, "structure": {"cell": {"a": 4.93, "c": 24.416}, "sites": [["Sc", "3a", 0, 0, 0], ["Sc", "6c", 0, 0, 0.1424], ["Fe", "3b", 0, 0, 0.5], ["Fe", "18h", 0.1662, 0.8338, 0.2488], ["Cu", "6c", 0, 0, 0.333]], "relaxed_in": "r²SCAN", "starting_structure": "a calculated one from the Alexandria database"}, "ground_state": {"method": "r²SCAN", "program": "dft", "energy_above_hull_meV_per_atom": 78}, "notes_on_the_results": {"notes": ["By their coarse meshes of k-points, the list's energies can be several meV off.", "The polarisation is averaged over about 0.1 eV, and is negative since it favours the minority spin.", "This is the lowest state found from 13 collinear starts. The list's distances and energies, per Fe, are from rougher runs with fewer k-points, on the structure relaxed from parallel spins. With the two compared states relaxed and with the full k-points, the best other state whose large spins aren't parallel lies 8.5 meV per Fe higher. The list leaves out further states, from +119 up."]}}